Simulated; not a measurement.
{"formula": "Ba3Fe2WO9", "space_group": "P-3m1", "property": "band gap", "method": {"name": "HSE06, without phonons or spin–orbit coupling, but for the values that name the coupling", "program": "dft", "known_error": "In our tests on 44 magnetic insulators of 3d metals, HSE06 missed the measured gap, mostly an edge of absorption, by 0.7 eV on average, and was usually too wide."}, "notes": ["Excitations within a partly filled d shell can absorb light far below this gap.", "That is with the moments along c, and is only an estimate, since a magnet's band edges may be other states in the two methods.", "The remaining notes are on the crystal's structure and ground state.", "r²SCAN+U can choose the wrong magnetic order, or give one to a crystal that really has none."], "structure": {"cell": {"a": 5.712, "c": 7.024}, "sites": [["Ba", "1a", 0, 0, 0], ["Ba", "2d", "1/3", "2/3", 0.3281], ["Fe", "2d", "1/3", "2/3", 0.8524], ["W", "1b", 0, 0, 0.5], ["O", "3e", 0.5, 0, 0], ["O", "6i", 0.1598, 0.8402, 0.6579]], "relaxed_in": "r²SCAN+U (U = 2.5 eV on Fe and 3 eV on W)", "starting_structure": "a calculated one from the Alexandria database"}, "values": {"band_gap_eV": 3.7, "gap_type": "indirect", "valence_top_at": "A", "conduction_bottom_at": "Γ", "least_direct_gap_eV": 3.79, "least_direct_gap_at": "A", "band_gap_with_spin_orbit_eV": 3.65, "sizes_of_the_largest_moments_within_atomic_spheres_μB": {"Fe": 3.92}}, "ground_state": {"method": "r²SCAN+U", "program": "dft", "energy_above_hull_meV_per_atom": 0, "band_gap_eV": 2.8, "band_gap_with_spin_orbit_eV": 2.75, "magnetic_order": "antiferromagnetic"}, "notes_on_the_results": {"notes": ["The gap with spin–orbit coupling is HSE06's, less the 0.05 eV that the coupling takes from the gap in r²SCAN+U on this structure."]}, "run_times": {"this_property": ["HSE06 single point with band energies (15 atoms, 36 k-points, bands at 4 k-points, spin-polarised): 43 s on 16 vCPUs (Intel Xeon)."]}}